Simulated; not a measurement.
{"formula": "Fe8Al3", "space_group": "R-3m", "property": "magnetic ground state among collinear orders", "method": {"name": "r²SCAN", "program": "dft", "known_error": "On metals of V to Ni other than oxides and halides in our tests, it told rightly whether a magnet has a net moment or is an antiferromagnet in 82 of 96, made strong magnets' net moments 14% too large on average, and gave moments to 13 of 22 that have no magnetic order. Its competing phases and elements may have used one too. Put on one zero, their energies agreed within 0.13 meV per atom in nine of ten, but about one magnetic run in fifty ended in another state."}, "notes": ["The moments are spins alone, and a site's is that within a sphere whose radius is about 0.4 of its atom's shortest bond.", "A label such as Fe1 counts that element's sites, in the structure's order.", "Moments that are too large can reverse the polarisation's sign, as they do in iron.", "r²SCAN puts the magnetic metals Cr, Fe and Co too low in energy beside many of their compounds, so one that has been made can seem unstable, most of all where that element is among its competing phases.", "In our tests r²SCAN made most magnetic metals' net moments too large, a few by over half. A weak moment can be several times too large, and even a large one may not be real."], "caution": "Some of these results are doubtful; see the notes after them.", "structure": {"cell": {"a": 4.096, "c": 27.618}, "sites": [["Fe", "6c", 0, 0, 0.0904], ["Fe", "6c", 0, 0, 0.1783], ["Fe", "6c", 0, 0, 0.2726], ["Fe", "6c", 0, 0, 0.3626], ["Al", "3a", 0, 0, 0], ["Al", "6c", 0, 0, 0.4523]], "relaxed_in": "r²SCAN", "starting_structure": "a calculated one from the Alexandria database"}, "values": {"magnetic_order": "ferromagnetic", "kind_of_order_is_decided_in_this_method": true, "net_moment_μB_per_formula_unit": 19.52, "magnetisation_T": 1.7, "site_moments_μB": {"Fe1": 2.56, "Fe2": 2.56, "Fe3": 2.66, "Fe4": 2.63, "Al1": -0.11, "Al2": -0.1}, "spin_polarisation_at_fermi_level_percent": -52, "list_of_orders": [{"order": "parallel spins", "energy_meV_per_magnetic_atom": 0}, {"order": "spins opposed in none of the Fe1–Fe2 pairs at 2.43 Å, none of the Fe2–Fe2 pairs at 2.45 Å, all of the Fe3–Fe4 pairs at 2.49 Å, none of the Fe1–Fe3 pairs at 2.50 Å, none of the Fe3–Fe4 pairs at 2.52 Å and none of the Fe1–Fe4 pairs at 2.91 Å", "energy_meV_per_magnetic_atom": 45}, {"order": "spins opposed in none of the Fe1–Fe2 pairs at 2.43 Å, 1/3 of the Fe2–Fe2 pairs at 2.45 Å, none of the Fe3–Fe4 pairs at 2.49 Å, 1/3 of the Fe1–Fe3 pairs at 2.50 Å, 1/3 of the Fe3–Fe4 pairs at 2.52 Å and 1/3 of the Fe1–Fe4 pairs at 2.91 Å", "energy_meV_per_magnetic_atom": 120}, {"order": "spins opposed in all of the Fe1–Fe2 pairs at 2.43 Å, none of the Fe2–Fe2 pairs at 2.45 Å, none of the Fe3–Fe4 pairs at 2.49 Å, none of the Fe1–Fe3 pairs at 2.50 Å, none of the Fe3–Fe4 pairs at 2.52 Å and none of the Fe1–Fe4 pairs at 2.91 Å", "energy_meV_per_magnetic_atom": 128}]}, "ground_state": {"method": "r²SCAN", "program": "dft", "energy_above_hull_meV_per_atom": 25}, "notes_on_the_results": {"notes": ["By their coarse meshes of k-points, the list's energies can be several meV off.", "The polarisation is averaged over about 0.1 eV, and is negative since it favours the minority spin.", "In a separate calculation of its elastic constants at 0 K, a strain lowered the structure's energy, so it came out mechanically unstable. These values are for it undistorted.", "This is the lowest state found from 42 collinear starts. The list's distances and energies, per Fe, are from rougher runs with fewer k-points, on the structure relaxed from parallel spins. With the two compared states relaxed and with the full k-points, the best other state lies 40 meV per Fe higher. The list leaves out further states, from +134 up."]}}